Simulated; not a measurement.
{"formula": "SrO3", "space_group": "Aea2", "property": "effective masses", "method": {"name": "r²SCAN without spin–orbit coupling or phonons, as the bare bands' conductivity masses, averaged over each edge's carriers at 300 K", "program": "The DFT code and BoltzTraP2 26.3.1", "known_error": "In our tests against HSE06 with spin–orbit coupling, r²SCAN's mean masses were 8% off for the electrons of 12 semiconductors and 13% off for the holes of nine, which were mostly too light."}, "notes": ["A carrier's mass is the harmonic mean over directions.", "The distance to the next band is the least at one k-point, among the states within 0.1 eV of the edge.", "Coordinates of k are in the reciprocal axes of the conventional cell.", "The remaining notes are on the crystal's structure and ground state.", "The gap in r²SCAN is typically 20 to 30% too narrow, by our tests."], "structure": {"cell": {"a": 5.869, "b": 6.527, "c": 5.952}, "sites": [["Sr", "4a", 0, 0, 0], ["O", "4a", 0, 0, 0.4729], ["O", "8b", 0.1201, 0.1431, 0.6168]], "relaxed_in": "r²SCAN", "starting_structure": "a calculated one, made by putting other elements into a structure from the Materials Project or the Crystallography Open Database and relaxing it with the learned potential PET-OMat"}, "values": {"electron_mass_mₑ": 1.3, "electron_masses_by_direction_mₑ": {"along b": 0.88, "along c": 1.7, "along a": 1.7}, "electron_density_of_states_mass_mₑ": 1.3, "effective_density_of_conduction_states_at_300_K_per_cm3": 3.8e+19, "conduction_bottom_at": "zone-boundary point k = (0, 1, 0)", "distance_to_the_next_conduction_band_eV": 0.26, "hole_mass_mₑ": 2.3, "hole_masses_by_direction_mₑ": {"along b": 2.0, "along c": 2.3, "along a": 2.5}, "hole_density_of_states_mass_mₑ": 2.2, "effective_density_of_valence_states_at_300_K_per_cm3": 8.2e+19, "valence_top_at": "zone-boundary point k = (0, 1, 0)", "distance_to_the_next_valence_band_eV": 0.42}, "ground_state": {"method": "r²SCAN", "program": "dft", "energy_above_hull_meV_per_atom": 71, "magnetic_order": "none"}, "run_times": {"this_property": ["r²SCAN single point with band energies, 3 runs (8 atoms, 96 k-points): from 16 s (bands at 93 k-points) to 30 s (bands at 106 k-points) on 4 vCPUs (Intel Xeon), summing to 76 s.", "r²SCAN single point with band energies, 2 runs (8 atoms, 96 k-points, bands at 320 k-points): 9 to 14 s each on 16 vCPUs (AMD EPYC).", "BoltzTraP2, band interpolation and Boltzmann transport (8 atoms, 4 bands, 303 irreducible k-points): 6 s on 4 vCPUs (AMD EPYC).", "Together these used 12 vCPU-minutes."]}}